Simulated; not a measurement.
{"formula": "Rb3BiO3", "space_group": "P2_13", "property": "Raman spectrum", "method": {"name": "harmonic modes at Γ, from force constants, Born charges and Raman tensors by perturbation theory in r²SCAN, with Placzek's formula for a powder's areas at 532 nm and 300 K, off resonance", "program": "The DFT code, with our own scripts for the modes, their symmetries and their areas", "known_error": "In our tests on 40 insulators, half of 110 measured Raman lines were met within 1.4%, and nine in ten within 7%; the line of largest area was the one that is measured strongest in 8 of 10 crystals (whose spectra we took from memory), and no efficiency was set against a measured one."}, "notes": ["Strongest means of largest area. Widths aren't calculated, and a narrow line may stand taller.", "Only a few kinds of bond are examined in naming a mode's motion, so it may also stretch others.", "The vibrations are calculated without spin–orbit coupling, which can shift them with such heavy atoms.", "Stability away from Γ wasn't calculated."], "caution": "Some of these results are doubtful; see the notes after them.", "values": {"lines_allowed_by_symmetry": 34, "strongest_line_cm-1": 519, "strongest_line_percent_of_area": 32, "strongest_line_efficiency_1e-9_per_cm_per_sr": 130, "total_efficiency_1e-9_per_cm_per_sr": 400, "lines": [{"frequency_cm-1": 39, "symmetry": "E", "area_percent_of_strongest": null, "kinetic_energy_and_motion": "Bi 50%, Rb 41%"}, {"frequency_cm-1": 46, "symmetry": "T", "area_percent_of_strongest": null, "kinetic_energy_and_motion": "Bi 49%, Rb 40%"}, {"frequency_cm-1": 50, "symmetry": "A", "area_percent_of_strongest": "<1", "kinetic_energy_and_motion": "Rb 62%, Bi 31%"}, {"frequency_cm-1": 51, "symmetry": "T", "area_percent_of_strongest": "<1", "kinetic_energy_and_motion": "Bi 50%, Rb 43%"}, {"frequency_cm-1": 64, "symmetry": "E", "area_percent_of_strongest": 1, "kinetic_energy_and_motion": "Rb 69%, Bi 21%"}, {"frequency_cm-1": 64, "symmetry": "A", "area_percent_of_strongest": 3, "kinetic_energy_and_motion": "Rb 68%, Bi 27%"}, {"frequency_cm-1": 64, "symmetry": "T", "area_percent_of_strongest": "<1", "kinetic_energy_and_motion": "Rb 76%, Bi 15%"}, {"frequency_cm-1": 67, "symmetry": "T", "area_percent_of_strongest": "<1", "kinetic_energy_and_motion": "Rb 86%"}, {"frequency_cm-1": 75, "symmetry": "T", "area_percent_of_strongest": 1, "kinetic_energy_and_motion": "Rb 92%"}, {"frequency_cm-1": 77, "symmetry": "E", "area_percent_of_strongest": 3, "kinetic_energy_and_motion": "Rb 93%"}, {"frequency_cm-1": 86, "symmetry": "A", "area_percent_of_strongest": "<1", "kinetic_energy_and_motion": "Rb 90%"}, {"frequency_cm-1": 86, "symmetry": "T", "area_percent_of_strongest": "<1", "kinetic_energy_and_motion": "Rb 94%"}, {"frequency_cm-1": 86, "symmetry": "T", "area_percent_of_strongest": "<1", "kinetic_energy_and_motion": "Rb 62%, Bi 31%"}, {"frequency_cm-1": 97, "symmetry": "T", "area_percent_of_strongest": 16, "kinetic_energy_and_motion": "Rb 89%"}, {"frequency_cm-1": 99, "symmetry": "T", "area_percent_of_strongest": 1, "kinetic_energy_and_motion": "Rb 71%, Bi 26%"}, {"frequency_cm-1": 111, "symmetry": "T", "area_percent_of_strongest": "<1", "kinetic_energy_and_motion": "Rb 89%"}, {"frequency_cm-1": 112, "symmetry": "A", "area_percent_of_strongest": 21, "kinetic_energy_and_motion": "Rb 76%, Bi 17%"}, {"frequency_cm-1": 114, "symmetry": "E", "area_percent_of_strongest": 4, "kinetic_energy_and_motion": "Rb 82%"}, {"frequency_cm-1": 117, "symmetry": "T", "area_percent_of_strongest": "<1", "kinetic_energy_and_motion": "Rb 76%"}, {"frequency_cm-1": 145, "symmetry": "T", "area_percent_of_strongest": 4, "kinetic_energy_and_motion": "O 86%; turns BiO₃ groups"}, {"frequency_cm-1": 148, "symmetry": "E", "area_percent_of_strongest": 5, "kinetic_energy_and_motion": "O 86%; turns BiO₃ groups"}, {"frequency_cm-1": 155, "symmetry": "T", "area_percent_of_strongest": 1, "kinetic_energy_and_motion": "O 88%; turns BiO₃ groups"}, {"frequency_cm-1": 160, "symmetry": "A", "area_percent_of_strongest": 1, "kinetic_energy_and_motion": "O 94%; turns BiO₃ groups"}, {"frequency_cm-1": 163, "symmetry": "T", "area_percent_of_strongest": 9, "kinetic_energy_and_motion": "O 89%; turns BiO₃ groups"}, {"frequency_cm-1": 253, "symmetry": "E", "area_percent_of_strongest": 2, "kinetic_energy_and_motion": "O 96%; bends BiO₃ groups"}, {"frequency_cm-1": 254, "symmetry": "T", "area_percent_of_strongest": 9, "kinetic_energy_and_motion": "O 96%; bends BiO₃ groups"}, {"frequency_cm-1": 266, "symmetry": "A", "area_percent_of_strongest": "<1", "kinetic_energy_and_motion": "O 89%; bends BiO₃ groups"}, {"frequency_cm-1": 289, "symmetry": "T", "area_percent_of_strongest": 2, "kinetic_energy_and_motion": "O 93%; bends BiO₃ groups"}, {"frequency_cm-1": 291, "symmetry": "T", "area_percent_of_strongest": 19, "kinetic_energy_and_motion": "O 97%; bends BiO₃ groups"}, {"frequency_cm-1": 519, "symmetry": "E", "area_percent_of_strongest": 100, "kinetic_energy_and_motion": "O 92%; stretches Bi–O antisymmetrically"}, {"frequency_cm-1": 529, "symmetry": "T", "area_percent_of_strongest": 1, "kinetic_energy_and_motion": "O 92%; stretches Bi–O antisymmetrically"}, {"frequency_cm-1": 542, "symmetry": "T", "area_percent_of_strongest": 4, "kinetic_energy_and_motion": "O 93%; stretches Bi–O antisymmetrically"}, {"frequency_cm-1": 594, "symmetry": "A", "area_percent_of_strongest": 98, "kinetic_energy_and_motion": "O 95%; stretches Bi–O symmetrically"}, {"frequency_cm-1": 600, "symmetry": "T", "area_percent_of_strongest": 2, "kinetic_energy_and_motion": "O 95%; stretches Bi–O symmetrically"}], "optical_modes_by_where_symmetry_allows_them": {"Raman": "7A + 7E", "Raman and infrared": "20T"}, "mean_electronic_permittivity": 3.07}, "structure": {"cell": {"a": 8.784}, "sites": [["Rb", "4a", 0.0238, 0.0238, 0.0238], ["Rb", "4a", 0.2856, 0.2856, 0.2856], ["Rb", "4a", 0.7906, 0.7906, 0.7906], ["Bi", "4a", 0.5161, 0.5161, 0.5161], ["O", "12b", 0.0042, 0.214, 0.4405]], "relaxed_in": "r²SCAN", "starting_structure": "a calculated one from the Materials Project"}, "ground_state": {"method": "r²SCAN", "program": "dft", "energy_above_hull_meV_per_atom": 0, "magnetic_order": "none"}, "notes_on_the_results": {"notes": ["Its lines under 50 cm⁻¹ aren't counted among the strongest, in the shares or in the efficiencies. They lie close to the laser's own line, and their areas go nearly as the inverse square of an unsure frequency. As calculated, and in percent of the strongest line above 50 cm⁻¹, those areas are 2 at 39 and 3 at 46 cm⁻¹.", "The line at 594 cm⁻¹ is 98% as strong as the strongest, so a small error could make them change places.", "For the three strongest lines above 50 cm⁻¹, the sites with at least 15% of the kinetic energy are: O (92%) in the E line at 519 cm⁻¹; O (95%) in the A line at 594 cm⁻¹; Rb2 (35%), Rb1 (25%) and Bi (17%) in the A line at 112 cm⁻¹. An element's sites are numbered in the structure's order.", "Polar modes are given at their transverse frequencies, with only the Raman area that is scattered within about 15 cm⁻¹ of those. Their longitudinal and oblique waves scatter at other frequencies, up to 609 cm⁻¹, and are left out of the lines, the total and the shares.", "The remaining notes are on the crystal's structure and ground state.", "Learned potentials relaxed some other structures of this formula and put them higher, and DFT didn't calculate them, so one may still be lower.", "Without spin–orbit coupling, a wide gap in r²SCAN of an oxide of Bi is typically within about 10% of the measured edge of absorption."]}, "run_times": {"this_property": ["r²SCAN DFPT Γ-point phonons, permittivity and Born charges with their ground state (28 atoms, 3×3×3 k-mesh, further k-points of its own for the field's response): 84 s on 16 vCPUs (AMD EPYC).", "r²SCAN DFPT Raman tensors and χ⁽²⁾ with their ground state (28 atoms, 2×2×2 k-mesh, 3×3×3 k-mesh for the density and further k-points of its own for the field's response): 3.0 min on 16 vCPUs (Intel Xeon).", "Together these used 70 vCPU-minutes."]}}